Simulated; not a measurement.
{"formula": "LaAu4Sn6", "space_group": "I-42m", "property": "electric field gradients and quadrupole couplings", "method": {"name": "r²SCAN", "program": "dft", "known_error": "These runs use's own PAW data, which differ from the ground state's."}, "notes": ["The gradients are for atoms at rest. Vzz is the tensor's principal value of largest size. A coupling is the size of eQVzz/h, for the isotope's tabulated quadrupole moment Q (Stone, IAEA, INDC(NDS)-0833, 2021). A site's number counts its element's sites in the structure's order.", "Spin–orbit coupling is left out, which can move the gradients at and beside Au and Sn. In our tests it moved some heavy elements' by next to nothing, and Bi's in Bi₂Se₃ by over half.", "The remaining notes are on the crystal's structure and ground state.", "r²SCAN puts grey tin, the reference for Sn, about 0.1 eV per atom too far below white tin, the metal (against the real difference in Mehl et al., arXiv:2010.07168). So a metal's formation energy can be about 0.1 eV too high for each Sn atom, as our fit to measured intermetallics also finds, with a wide scatter. That changes its energy above the hull only where elemental Sn is a competing phase."], "caution": "Some of these results are doubtful; see the notes after them.", "values": {"sites": {"La": {"Vzz_1e21_V_per_m2": 11.4, "asymmetry": 0.0, "isotope": "139La", "quadrupole_coupling_size_MHz": 56.6, "highest_NQR_line_MHz": 12.1}, "Au": {"Vzz_1e21_V_per_m2": -5.61, "asymmetry": 0.32, "Vzz_axis": "at 22° to its shortest bond (to Sn)", "isotope": "197Au", "quadrupole_coupling_size_MHz": 74.2, "highest_NQR_line_MHz": 37.7}, "Sn1": {"Vzz_1e21_V_per_m2": -11.8, "asymmetry": 0.24}, "Sn2": {"Vzz_1e21_V_per_m2": -6.89, "asymmetry": 0.74}}}, "structure": {"cell": {"a": 7.586, "c": 9.855}, "sites": [["La", "2a", 0, 0, 0], ["Au", "8i", 0.2248, 0.2248, 0.3971], ["Sn", "4c", 0, 0.5, 0], ["Sn", "8i", 0.1417, 0.1417, 0.6668]], "relaxed_in": "r²SCAN", "starting_structure": "a calculated one from the Alexandria database"}, "ground_state": {"method": "r²SCAN", "program": "dft", "energy_above_hull_meV_per_atom": 85, "magnetic_order": "none"}, "notes_on_the_results": {"notes": ["By Löwdin's projections in the DFT code, Au's d orbitals hold 9.58 electrons, and dxy + dx²−y² − (dxz + dyz)/2 − dz² is +0.02, with z along the axis of Vzz. These counts move charge from anions to cations, so they compare only between sites with like neighbours, and to about 0.03 electron. A positive imbalance makes Vzz more positive, but uneven p orbitals, which aren't counted, often outweigh it.", "The gradient at Au is less sure than the known error says. Those of linear gold(I) were 11 to 38% too small, and those of square-planar gold(III) up to 1.9 mm/s off, most of all where the measured one is near zero.", "At La, Sn1 and Sn2, a coarser mesh of k-points may change the gradient by up to a quarter, or by 0.04 × 10²¹ V/m² where it is small."]}, "run_times": {"this_property": ["r²SCAN single point with electric field gradients (11 atoms, 9×9×9 k-mesh): 2.3 min on 4 vCPUs (Intel Xeon).", "r²SCAN single point with electric field gradients on a coarser k-mesh as a check (11 atoms, 7×7×7 k-mesh): 63 s on 4 vCPUs (Intel Xeon).", "r²SCAN single point (11 atoms, 7×7×7 k-mesh): 82 s on 4 vCPUs (Intel Xeon).", "Together these used 19 vCPU-minutes."]}}